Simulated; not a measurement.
{"step": "CHNC(CH3)NC* → CNC(CH3)NC* + H*", "face": "Ru(10-15)", "about": "Part of a network of reactions for the thermal atomic layer deposition of Ru on itself. The slab was cut from the crystal at rev-vdW-DF2's lattice (a = 2.711, c = 4.276 Å), and is 7.2 Å thick, with its lowest 50% of atoms held. It has narrow (0001) terraces, between steps of both close-packed sorts. In rev-vdW-DF2's tests of this slab with Cl, CO and an adatom, a finer k-mesh than the energies' moved an energy of adsorption by up to 0.01 eV (0.6%), a wider cell (where the site was the same) by 0.01 eV (0.6%), and more held layers by 0.13 eV (7.0%), where the percentages are of those energies' mean size.", "method": "Plane-wave PAW DFT in our DFT code. rev-vdW-DF2 made the structures and vibrations, from starts that learned potentials proposed, and r²SCAN+rVV10, optB88-vdW and RPBE are single points on those structures. optB88-vdW is close kin to rev-vdW-DF2, so their agreement shows little, and RPBE has no dispersion, so it binds large fragments too weakly. A star marks what is adsorbed. Each fragment is alone in its cell on a clean face, where a film that grows is crowded and rough. Energies are electronic, with no zero-point energy unless they say so. The slab is Ru80, with its lowest 40 atoms held, in a cell of 1.35 nm² by 25 Å, with a dipole correction. Its k-mesh is 2×2 shifted for structures and 3×3 for energies, which are extrapolated from a Gaussian smearing of 0.2 eV. Each energy had a search for lower electronic states. rev-vdW-DF2's also tested for a magnet, and the other methods have spin only where it found one. Wavenumbers are with the slab held still, so by the reduced mass the stretch of a bond to one of its atoms is too low, by up to about half where that atom is much the lighter. Reactants and products are each at their lowest found, and apart, from runs that aren't among those timed here. Atoms count as bonded within 1.22 times the sum of their covalent radii plus 0.1 Å, and hollows of different stacking aren't told apart.", "search": "The learned potential PET-MAD began 18 scans and 40 guesses with the bonds half made, and refined the lowest, which it also tried at 24 other places. Another learned potential climbed from 32 copies of the lowest tops. DFT tried 3 of the lowest paths, and a lower one may exist. Moves between sites and conformers are taken to be faster than the step. One calculator jumped between all these structures, which is the likely cause of any warning on its trajectory's energy.", "known_errors": ["Against 15 barriers of small molecules on Ru, Rh, Ir and NiAl, derived from measurements (three are those of functionals that match molecular beams, one of them RPBE), the mean absolute error was 0.41 eV (46% of the mean size) in rev-vdW-DF2, 0.50 (55%) in r²SCAN+rVV10, 0.35 (39%) in optB88-vdW and 0.16 (18%) in RPBE. On average rev-vdW-DF2 put the 7 from the gas 0.56 eV (77%) too low, the 5 splittings on the surface 0.29 eV (31%) too low and the 3 recombinations 0.28 eV (22%) too high. In rev-vdW-DF2, 29 differences between them of over 0.2 eV (0.87 on average) were 58% off, and 86% had the right sign. So rev-vdW-DF2 missed our pass mark (0.2 eV and 25%, with differences under 50% off and 85% right in sign). RPBE met it. Trends between faces are barely tested. No measured case had a halogen, a precursor or a large ligand, or was on Mo or a silicide.", "A random 162 steps were searched again on PET-MAD alone, about three times as hard and from another seed. In rev-vdW-DF2 its top was over 0.1 eV lower (about 14% of a typical barrier) in 24, and that much higher in 11. Only 10 of the lower ones were converged saddles that lead to the products, and those were at most 0.5 eV lower.", "As a test of the program alone, VASP made r²SCAN+rVV10 single points on the same structures for 1099 steps of smaller fragments without spin. Its barriers differed from our DFT code's by a mean 0.004 eV (0.6% of their mean size), and by at most 0.03."], "outcome": "The top is a saddle that was converged on DFT's forces, with a negative curvature along its mode. DFT relaxations from its two sides gave the structures before and after it. Those could stop at 0.05 eV/Å, so either may be a shelf and no true minimum.", "top_above_the_reactants_eV": {"rev-vdW-DF2": 0.51, "r²SCAN+rVV10": 0.53, "optB88-vdW": 0.47, "RPBE": 0.27, "range": "0.26 eV, 58% of their mean size (0.06 eV without RPBE)"}, "reaction_energy_eV": {"rev-vdW-DF2": -0.46, "r²SCAN+rVV10": -0.51, "optB88-vdW": -0.44, "RPBE": -0.55, "range": "0.11 eV, 22% of their mean size (0.07 eV without RPBE)", "signs": "agree"}, "rates": {"about": "By transition-state theory, at kT/h over the highest in free energy of the top and the two sides, with no tunnelling, diffusion or count of equivalent paths. Where two fragments meet, a constant is per site, and is to be multiplied by both coverages. The adsorbate's atoms vibrate harmonically on a rigid slab, with imaginary modes and those under 50 cm⁻¹ raised to that, which understates the entropy of what is loosely bound.", "°C": [200, 300, 400], "forward": {"rev-vdW-DF2_zero_point_change_to_the_top_eV": -0.15, "rev-vdW-DF2_prefactor_over_the_top_at_300_°C_per_s": "6.4e+13", "log10_rate_constant_per_s": {"rev-vdW-DF2": [9.9, 10.7, 11.2], "r²SCAN+rVV10": [9.7, 10.5, 11.1], "optB88-vdW": [10.3, 11.0, 11.5], "RPBE": [12.5, 12.8, 13.0], "range": [2.8, 2.3, 1.9], "range_without_RPBE": [0.6, 0.5, 0.4]}}, "backward": {"rev-vdW-DF2_zero_point_change_to_the_top_eV": 0.0, "rev-vdW-DF2_prefactor_over_the_top_at_300_°C_per_s": "2.6e+13", "log10_rate_constant_per_s": {"rev-vdW-DF2": [3.1, 4.9, 6.2], "r²SCAN+rVV10": [2.3, 4.3, 5.7], "optB88-vdW": [3.6, 5.4, 6.6], "RPBE": [4.7, 6.2, 7.3], "range": [2.4, 1.9, 1.6], "range_without_RPBE": [1.3, 1.1, 0.9]}}}, "in_rev-vdW-DF2": {"apart": {"CHNC(CH3)NC*": "C to 3 Ru; N to 1 Ru; C to 1 Ru; N to 2 Ru; C to 2 Ru", "CNC(CH3)NC*": "C to 3 Ru (×2); N to 2 Ru (×2); C to 1 Ru", "H*": "H to 2 Ru"}, "along_the_path": {"before": {"eV_against_the_top_on_the_structures_mesh": -0.09, "parting_C9–H10_Å": 1.22, "bonded": "C to 3 Ru (×2); N to 1 Ru; H to 1 Ru"}, "top": {"eV_against_the_top_on_the_structures_mesh": 0.0, "parting_C9–H10_Å": 1.55, "bonded": "C to 3 Ru (×2); N to 1 Ru; H to 1 Ru"}, "after": {"eV_against_the_top_on_the_structures_mesh": -0.58, "parting_C9–H10_Å": 2.71, "bonded": "C to 3 Ru (×2); N to 1 Ru; H to 2 Ru"}}, "at_the_top": {"bonds_to_the_slab_Å": {"C1–Ru(s)": [2.0, 2.02, 2.1], "N2–Ru(s)": [2.21], "C9–Ru(s)": [2.02, 2.11, 2.17], "H10–Ru(s)": [1.67]}, "own_bonds_Å": {"C1–N2": 1.37, "N2–C3": 1.38, "C3–C4": 1.49, "C3–N8": 1.33, "N8–C9": 1.33}, "bader_charge_e": -1.1, "bader_charges_e": {"C1": -0.01, "N2": -1.13, "C3": 0.97, "C4": 0.03, "N8": -1.15, "C9": 0.16}, "work_function_eV": {"clean": 4.87, "with_it": 4.72}, "d_band_centre_of_the_bonded_atoms_when_clean_eV": -1.47, "largest_move_of_a_slab_atom_Å": 0.15, "wavenumbers_cm-1": "611i 59 106 159 197 250 276 312 317 358 415 510 526 581 603 714 853 959 996 1164 1207 1248 1348 1383 1415 1426 1862 2874 2995 3054", "structure_Å": "C1 0.00 0.00 -0.04; N2 0.76 -0.57 0.95; C3 0.17 -1.37 1.90; C4 1.07 -1.96 2.93; H5 0.49 -2.25 3.82; H6 1.53 -2.88 2.52; H7 1.87 -1.26 3.21; N8 -1.11 -1.75 1.88; C9 -1.95 -1.52 0.87; H10 -3.29 -1.64 1.64; Ru(s) 0.17 1.43 -1.46; Ru(s) 0.46 -1.37 -1.56; Ru(s) -1.91 -0.17 -0.62; Ru(s) 2.66 -1.03 -0.09; Ru(s) -1.62 -2.96 -0.71; Ru(s) -3.89 -1.79 0.09"}}, "run_times": ["a search for a fragment's poses with the learned potential PET-MAD (90 atoms): 888 s on 16 vCPUs (Intel Xeon).", "a search for a step's saddles with the learned potential PET-MAD (90 atoms): 482 s on 16 vCPUs (AMD EPYC).", "rev-vdW-DF2 search for a saddle and its ends in our DFT code, with the learned potential PET-MAD choosing the steps (90 atoms): 1,028 s on 16 vCPUs (AMD EPYC).", "rev-vdW-DF2 relaxation of a slab in our DFT code (80 atoms): 45 s on 16 vCPUs (AMD EPYC).", "rev-vdW-DF2 single point on a slab in our DFT code, with a search for lower electronic states, 3 runs (80 to 90 atoms): 31 to 495 s each on 16 vCPUs (AMD EPYC).", "r²SCAN+rVV10 single point on a slab in our DFT code, with a search for lower electronic states, 2 runs (80 to 90 atoms): 170 to 292 s each on 16 vCPUs (AMD EPYC).", "optB88-vdW single point on a slab in our DFT code, with a search for lower electronic states, 2 runs (80 to 90 atoms): 45 to 205 s each on 16 vCPUs (AMD EPYC, Intel Xeon).", "RPBE single point on a slab in our DFT code, with a search for lower electronic states, 2 runs (80 to 90 atoms): 39 to 59 s each on 16 vCPUs (AMD EPYC, Intel Xeon).", "searches for saddles and their ends with a learned potential, and not DFT (90 atoms): 33 s on one shared H100.", "rev-vdW-DF2 force constants of an adsorbate by finite differences in our DFT code, 2 runs (90 atoms): 739 to 864 s each on 16 vCPUs (AMD EPYC)."]}